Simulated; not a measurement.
{"formula": "EuNi2P2", "space_group": "I4/mmm", "property": "plasma frequency and Fermi velocity", "method": {"name": "r²SCAN", "program": "The DFT code and BoltzTraP2 26.3.1", "known_error": "In our tests on 28 metals, its plasma frequencies missed the measured ones by 13% in the median and were mostly too high, most of all in the magnets Fe and FeSn, at 1.7 and 2.6 times the measured."}, "notes": ["BoltzTraP2 interpolated the bands from 147 irreducible k-points. The sums over the Fermi surface are at 300 K, without spin–orbit coupling. The plasma frequency is Drude's, unscreened. All electrons are taken to have one mean free path λ, which isn't calculated. Correlations that make electrons heavier are left out.", "These are the figures of the magnetic order that is given, and can change much with that order.", "The remaining notes are on the crystal's structure and ground state.", "r²SCAN puts Eu's filled 4f levels too high, which narrows the gap of a compound of divalent Eu or closes it, and its volume can be 5% too small.", "r²SCAN can choose the wrong magnetic order in a metal."], "structure": {"cell": {"a": 3.928, "c": 9.483}, "sites": [["Eu", "2a", 0, 0, 0], ["Ni", "4d", 0, 0.5, 0.25], ["P", "4e", 0, 0, 0.3717]], "relaxed_in": "r²SCAN", "starting_structure": "a measured one from the Crystallography Open Database"}, "values": {"plasma_frequency_eV": 3.47, "rms_fermi_velocity_1e5_m_per_s": 3.33, "resistivity_times_mean_free_path_1e-16_ohm_m2": 14.2, "lowest_plasma_frequency_eV": 3.11, "highest_plasma_frequency_eV": 3.64, "resistivity_times_mean_free_path_along_best_axis_1e-16_ohm_m2": 13.3, "resistivity_times_mean_free_path_along_worst_axis_1e-16_ohm_m2": 16.7}, "measured": ["Measured: plasma energy 3.9 eV (single crystal, infrared reflectivity)."], "ground_state": {"method": "r²SCAN", "program": "dft", "energy_above_hull_meV_per_atom": 0, "magnetic_order": "antiferromagnetic"}, "notes_on_the_results": {"notes": ["The plasma frequency is 3.64 eV in the ab plane and 3.11 along c, with a root mean square of 3.47. On their own k-mesh, these sums have 0.61 states per eV and atom at the Fermi level.", "The resistivity times λ is 13.3 × 10⁻¹⁶ Ω m² in the ab plane and 16.7 along c, with a harmonic mean of 14.2."]}, "run_times": {"this_property": ["r²SCAN single point with band energies, 3 runs (10 atoms, 600 k-points, spin-polarised): from 17 s (bands at 60 k-points) to 26 s (bands at 320 k-points) on 16 vCPUs (AMD EPYC), summing to 60 s.", "BoltzTraP2, band interpolation and Boltzmann transport, 2 runs (10 atoms, 20 bands): 10 s (60 irreducible k-points) and 11 s (147 irreducible k-points) on 4 vCPUs (AMD EPYC).", "Together these used 17 vCPU-minutes."]}}